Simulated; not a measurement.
{"formula": "CdZn2Se3", "space_group": "Cc", "property": "quasiparticle band gap", "method": {"name": "G₀W₀ from r²SCAN, without phonons or spin–orbit coupling, but for the values that name the coupling", "program": "dft", "known_error": "In our tests on 44 semiconductors without heavy atoms, none an oxide, G₀W₀ from r²SCAN missed the measured band gap by 0.15 eV on average, and was more often too wide."}, "notes": ["For the gap with spin–orbit coupling, each band edge is moved as the coupling moves it in r²SCAN.", "The DFT code gives the quasiparticle levels, and our own scripts extrapolate them in plane waves and k-points and interpolate them onto a denser mesh of k-points."], "structure": {"cell": {"a": 7.084, "b": 12.316, "c": 7.061, "beta": 109.12}, "sites": [["Cd", "4a", 0, 0.0866, 0], ["Zn", "4a", 0.0004, 0.4169, 0.0027], ["Zn", "4a", 0.0014, 0.2546, 0.5036], ["Se", "4a", 0.1069, 0.4185, 0.37], ["Se", "4a", 0.1348, 0.2615, 0.8719], ["Se", "4a", 0.1373, 0.0938, 0.3931]], "relaxed_in": "r²SCAN+rVV10", "starting_structure": "a calculated one from the Alexandria database"}, "values": {"band_gap_eV": 2.3, "gap_type": "direct", "valence_top_at": "Γ", "conduction_bottom_at": "Γ", "least_direct_gap_eV": 2.3, "numerical_error_eV": 0.06, "quasiparticle_weight_at_valence_top": 0.78, "quasiparticle_weight_at_conduction_bottom": 0.81, "gap_between_the_same_states_in_r²SCAN_eV": 1.55, "gap_between_the_same_states_with_bare_exchange_eV": 7.8, "band_gap_with_spin_orbit_eV": 2.18, "least_direct_gap_with_spin_orbit_eV": 2.18}, "ground_state": {"method": "r²SCAN+rVV10", "program": "dft", "energy_above_hull_meV_per_atom": 7, "band_gap_eV": 1.51, "magnetic_order": "none"}, "notes_on_the_results": {"notes": ["G₀W₀ starts from r²SCAN without rVV10, whose gap on this structure is 1.55 eV.", "On 36 k-points, with the screening and the empty bands cut off at 100 eV, G₀W₀'s gap is an unconverged 2.26 eV. Extrapolating the mesh, from 24 and 36 points, changes that by +0.03 eV. Extrapolating the basis, by runs with harder PAW files and cutoffs of up to 260 eV on a coarser mesh, and by a remainder that is fitted to higher cutoffs in small cells, changes it by +0.01 eV. The numerical error is about ±0.06 eV, mostly from the basis."]}, "run_times": {"this_property": ["G₀W₀@r²SCAN quasiparticle energies with their ground state, 3 runs (12 atoms): from 19 s (4 k-points, 753 bands, 100 eV screening cutoff) to 31 s (2×2×2 k-mesh, 753 bands, 100 eV screening cutoff) on 4 vCPUs (AMD EPYC), summing to 78 s.", "G₀W₀@r²SCAN quasiparticle energies with their ground state, 3 runs (12 atoms): from 17 s (4 k-points, 1,509 bands, 165 eV screening cutoff) to 66 s (36 k-points, 753 bands, 100 eV screening cutoff) on 16 vCPUs (AMD EPYC), summing to 1.9 min.", "G₀W₀@r²SCAN quasiparticle energies with their ground state (12 atoms, 4 k-points, 2,878 bands, 260 eV screening cutoff): 43 s on 60 vCPUs (Intel Xeon).", "r²SCAN+rVV10 single point with band energies (12 atoms, 36 k-points, bands at 16 k-points): 19 s on 4 vCPUs (AMD EPYC).", "r²SCAN single point, 2 runs (12 atoms): 18 s (36 k-points) and 55 s (135 k-points) on 4 vCPUs (Intel Xeon 6975P-C).", "r²SCAN single point with band energies, 2 runs (12 atoms, 36 k-points): 36 s (bands at 11 k-points) and 59 s (bands at 64 k-points) on 4 vCPUs (Intel Xeon).", "r²SCAN+SOC single point with band energies (12 atoms, 36 k-points, with a search for the band edges over many further k-points): 31 s on 16 vCPUs (AMD EPYC).", "Together these used 1.7 vCPU-hours."]}}